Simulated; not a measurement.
{"formula": "CaZrNi10", "space_group": "Pmmm", "property": "Bader charges", "method": {"name": "r²SCAN, with Bader's analysis of the density", "program": "our DFT code", "known_error": "In our tests on over 100 crystals, our DFT code's and VASP's mean charges of an element differed by 0.01 e in the median, and by about 0.3 e at most, in perchlorates, where our DFT code's match a calculation with all the electrons."}, "notes": ["Sites are numbered by element in the order of the structure's list, and are given only where an element's atoms differ by 0.05 e or more.", "A Bader charge is not an oxidation state: in a salt it's usually smaller, and in an alloy it also counts how the atoms share the space.", "Our own script averages the atoms' charges, and gives any maximum of the density on a bond between two like atoms of a non-metal or metalloid to those atoms.", "Electrons between the atoms, as in an electride, count as an atom's unless the density has a maximum there.", "The remaining notes are on the crystal's structure and ground state.", "r²SCAN can give a metal moments that are too large, or that the real one lacks, and can choose the wrong order."], "values": {"mean_charges_e": {"Ca": 1.35, "Zr": 1.78, "Ni": -0.31}, "charges_of_unlike_sites_e": {"Ni1": -0.29, "Ni2": -0.29, "Ni3": -0.34, "Ni4": -0.33, "Ni5": -0.3}, "mean_basin_volumes_Å3": {"Ca": 12.2, "Zr": 13.5, "Ni": 12.9}}, "structure": {"cell": {"a": 3.905, "b": 4.788, "c": 8.294}, "sites": [["Ca", "1a", 0, 0, 0], ["Zr", "1g", 0, 0.5, 0.5], ["Ni", "1d", 0.5, 0, 0.5], ["Ni", "1f", 0.5, 0.5, 0], ["Ni", "2q", 0, 0, 0.3403], ["Ni", "2r", 0, 0.5, 0.1763], ["Ni", "4v", 0.5, 0.2553, 0.2584]], "relaxed_in": "r²SCAN", "starting_structure": "a calculated one from the Alexandria database"}, "ground_state": {"method": "r²SCAN", "program": "our DFT code", "energy_above_hull_meV_per_atom": 15, "magnetic_order": "ferromagnetic"}, "run_times": {"this_property": ["Our DFT code, r²SCAN single point with Bader charges (12 atoms, 576 k-points, spin-polarised): 63 s on 16 vCPUs (AMD EPYC)."]}}